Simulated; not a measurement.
{"formula": "NaSbBr2F4", "space_group": "P4_2/m", "property": "electric field gradients and quadrupole couplings", "method": {"name": "r²SCAN", "program": "dft", "known_error": "In our tests on 74 crystals, 83 quadrupole couplings of various elements lay typically 10% from the measured ones, and within 25% four times in five, though small ones can be far off."}, "notes": ["The gradients are for atoms at rest. Vzz is the tensor's principal value of largest size. A coupling is the size of eQVzz/h, for the isotope's tabulated quadrupole moment Q (Stone, IAEA, INDC(NDS)-0833, 2021).", "Spin–orbit coupling is left out, which can move the gradients at and beside Sb. In our tests it moved some heavy elements' by next to nothing, and Bi's in Bi₂Se₃ by over half.", "The remaining notes are on the crystal's structure and ground state.", "The gap of a halide in r²SCAN is typically 25 to 35% too narrow, by our tests."], "values": {"sites": {"Na": {"Vzz_1e21_V_per_m2": 0.52, "asymmetry": 0.0, "isotope": "23Na", "quadrupole_coupling_size_MHz": 1.31, "highest_NQR_line_MHz": 0.653}, "Sb": {"Vzz_1e21_V_per_m2": -9.65, "asymmetry": 0.03, "isotope": "121Sb", "quadrupole_coupling_size_MHz": 127, "highest_NQR_line_MHz": 38.0}, "Br": {"Vzz_1e21_V_per_m2": 56.3, "asymmetry": 0.01, "Vzz_axis": "at right angles to c (towards a neighbouring Sb)", "isotope": "79Br", "quadrupole_coupling_size_MHz": 420, "highest_NQR_line_MHz": 210}, "F": {"Vzz_1e21_V_per_m2": 15.2, "asymmetry": 0.02}}}, "structure": {"cell": {"a": 5.967, "c": 9.699}, "sites": [["Na", "2e", 0, 0, 0.25], ["Sb", "2c", 0, 0.5, 0], ["Br", "4j", 0.3205, 0.2349, 0], ["F", "8k", 0.1368, 0.6833, 0.1408]], "relaxed_in": "r²SCAN", "starting_structure": "a calculated one, made by putting other elements into a structure from the Materials Project or the Crystallography Open Database and relaxing it with the learned potential PET-OMat"}, "ground_state": {"method": "r²SCAN", "program": "dft", "energy_above_hull_meV_per_atom": 25, "magnetic_order": "none"}, "notes_on_the_results": {"notes": ["Among the atoms of Br, Vzz lies along 2 different directions.", "By Löwdin's projections, Br's p orbital along the axis of Vzz holds 1.44 electrons, and the two across it 1.93 each on average. These counts move charge from anions to cations, so they compare only between sites with like neighbours, and to about 0.03 electron. In our tests such counts followed large changes of a gradient, but not always those of about 10%."]}, "run_times": {"this_property": ["r²SCAN single point with electric field gradients (16 atoms, 128 k-points): 18 s on 4 vCPUs (Intel Xeon).", "r²SCAN single point (16 atoms, 128 k-points): 39 s on 4 vCPUs (Intel Xeon).", "Together these used 3.8 vCPU-minutes."]}}